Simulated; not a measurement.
{"kind": "a ferroelectric domain wall's energy and its barrier to moving", "material": "ZrO₂", "phase": "the polar orthorhombic phase (Pca2₁), with its long axis a, its polar and spacer layers of oxygen stacked along b, and its polar axis c. Its non-polar parent is taken as the cubic fluorite", "condition": "a bulk crystal strained across its polar axis, by 0% along a and −3% along b, with c relaxed, as in a film", "wall": "180° wall on (100), with the tetragonal pattern kept and the polar layers in register", "domains": "B is A under the operation (−a,b,−c) about a cation's site of the cubic fluorite. The tetragonal pattern is the oxygen columns' alternating shift along a.", "route": "As the wall moves, each oxygen stays within its own tetrahedron of cations.", "method": "Plane-wave PAW DFT at 0 K, with no applied field and no zero-point energy, in our DFT code, whose builds are named with the runs below. The main method is r²SCAN+rVV10, on whose forces the structures were relaxed. The periodic cell has 120 sites and two walls, and is 53 Å long. Its first two vectors are the single domain's, and its third was free, under that domain's own stress, so that the energies are enthalpies. The two domains were joined at a plane and relaxed, from 1 start. The learned potential PET-MAD then relaxed 15 shaken or shifted copies of one wall, and found no other low form that passed our tests. The step is a climbing elastic band of 11 images, on which one wall moves by 2.64 Å to its next like place, everywhere at once. PET-MAD relaxed 6 starting paths, and DFT 2 of them, with steps that the potential proposed. For those starts and steps, a rough term for long-range electric fields was added to the potential. All that was done again in r²SCAN and PBEsol, each from its own relaxed crystal. The values in LDA and HSE06 are single points on the main method's structures, stretched to each one's own lattice, which tend to agree better than separate relaxations would. Our DFT code's energies are on a 4×4×1 k-mesh through Γ, where the relaxations had it shifted, at a cutoff of 540 eV (510 in HSE06). Its search for lower electronic states was on for each of those points, which were closed shells, without spin. A real wall moves far more easily, by small nuclei and with the help of heat.", "numerical_checks": "In a few early wurtzites and PbTiO₃, VASP's wall energies and barriers on the same structures lay within 3% of these. In 19 walls a search three times as wide changed no energy by over 0.1%, and lowered no barrier by over 3.4 mJ/m² (7%). In short cells of 17 wurtzites and PbTiO₃ the RPA's wall energies lay 3 to 14% over r²SCAN's, and its barriers within 9%. In AgI, CuI and CuBr its energies were 25 to 290% higher, and its barriers up to 41%. In nine fluorites its energies lay within 3%, but for the Pbca wall's, which were about 10 mJ/m² (35 to 71%) lower, and its barriers were up to 54% higher. In longer cells GaN's values moved by under 1%, and the energy and barrier of PbTiO₃'s 90° wall by 1.5 and 11%.", "series": ["The 180° wall on (100), with the tetragonal pattern kept and the polar layers in register, moving so that each oxygen stays within its own tetrahedron of cations, in bulk ZrO₂ that is strained across its polar axis, changing the strain along b"], "lab_check": "No measured wall energy, barrier or binding energy was found for HfO₂ or ZrO₂, so these values are unchecked. Of the first twelve 180° walls calculated in Hf₀.₅Zr₀.₅O₂, the main method's lowest is the one that is locally Pbca, which is the one that has been imaged (PMC8814215). That is a weak test, since earlier calculations agree. A preprint's line scans find more La at two of HfO₂'s walls than in the domains (arXiv:2603.15041), and our mark, set beforehand, was that La paired with a vacancy binds by over 0.05 eV at more than half of the walls. It does so at four of the six that were calculated, one of them by only 0.07 eV, and the other two give no binding, since the vacancy hops. That too is weak, as it tests only a sign, and our rule for telling a hop was settled after those runs.", "wall_energy_mJ_per_m2": {"r²SCAN+rVV10": 307.2, "r²SCAN": 277.7, "PBEsol": 270.0, "LDA": 289.1, "HSE06": 250.5}, "barrier_to_one_step_mJ_per_m2": {"r²SCAN+rVV10": 66.9, "r²SCAN": 69.6, "PBEsol": 78.6, "LDA": 75.5, "HSE06": 73.2}, "agreement": "The methods agree on the sign of the wall's energy, and span 18% of the largest value. The methods agree on the sign of the barrier, and span 15% of the largest value.", "frame": "The wall lies in the xy plane, with the domain A above it and B below, and a step moves it upwards, so that B grows. From the non-polar parent, A's cations are shifted against its anions towards +x, and B's towards −x, and at a 90° wall both towards +z as well. A row is a line of atoms along x.", "in_r²SCAN+rVV10": {"single_domain": {"lattice_Å": {"a": 5.271, "b": 4.909, "c": 5.136}, "tensile_stress_GPa": {"a": -3.7, "b": -10.0, "c": 0.0}, "change_of_polarisation_as_the_wall_passes_by_Berry_phases_µC_per_cm2": 120.8}, "expansion_across_the_wall_pm": 1, "offset_of_A's_cation_lattice_from_B's_along_x_and_y_pm": [35, 28], "rows_across_the_wall": {"columns": "element, height above the wall (Å), shift along x (Å) from the middle of its four cations in the cubic parent", "rows": ["O -7.9 0.612", "O -7.9 -0.001", "O -5.3 0.588", "O -5.3 0.001", "O -2.6 0.482", "O -2.6 -0.002", "O 0.0 0.000", "O 0.0 0.000", "O 2.6 -0.482", "O 2.6 0.002", "O 5.3 -0.588", "O 5.3 -0.002", "O 7.9 -0.613", "O 7.9 0.001"]}, "bonds_and_charges": {"about": "An ion's neighbours are the counter-ions within 1.27 times the mean of its three shortest bonds.", "in_a_domain": {"O": {"least_and_most_Bader_charge": [-1.35, -1.34]}, "Zr": {"ions_by_number_of_neighbours": {"7": 4}, "shortest_mean_longest_bond_Å": [2.013, 2.149, 2.222], "least_and_most_Bader_charge": [2.69, 2.69]}}, "within_2.9_Å_of_the_wall": {"O": {"least_and_most_Bader_charge": [-1.36, -1.33]}, "Zr": {"ions_by_number_of_neighbours": {"7": 4}, "shortest_mean_longest_bond_Å": [2.02, 2.143, 2.282], "least_and_most_Bader_charge": [2.68, 2.69]}}, "the_same_at_the_top_of_the_step": {"Zr": {"ions_by_number_of_neighbours": {"6": 1, "7": 4, "8": 1}, "shortest_mean_longest_bond_Å": [2.005, 2.151, 2.34], "least_and_most_Bader_charge": [2.67, 2.7]}, "O": {"least_and_most_Bader_charge": [-1.35, -1.32]}}}, "step": {"wall's_area_in_the_cell_Å2": 25.2, "images'_energies_meV": [0, 5, 20, 44, 75, 98, 105, 98, 73, 40, 13, 3, 0], "share_of_the_step's_dipole_by_formal_charges": [0.0, 0.04, 0.08, 0.16, 0.26, 0.38, 0.5, 0.62, 0.74, 0.86, 0.96, 0.99, 1.0], "furthest_move": "O, by 0.71 Å", "order": "The cell's 2 moving rows go partly out of step.", "field_that_would_tilt_every_image_below_the_start_to_first_order_MV_per_cm": 5.7}}, "in_r²SCAN": {"lattice_Å": {"a": 5.286, "b": 4.92, "c": 5.15}, "tensile_stress_GPa": {"a": -3.5, "b": -10.0, "c": 0.0}, "change_of_polarisation_as_the_wall_passes_by_Berry_phases_µC_per_cm2": 116.6}, "in_PBEsol": {"lattice_Å": {"a": 5.256, "b": 4.899, "c": 5.125}, "tensile_stress_GPa": {"a": -3.6, "b": -9.6, "c": 0.0}, "change_of_polarisation_as_the_wall_passes_by_Berry_phases_µC_per_cm2": 121.6}, "band_edges": {"about": "On the k-mesh, with the potentials lined up in the middles of the domains.", "r²SCAN+rVV10": {"gap_of_a_single_domain_eV": 4.326, "gap_of_the_cell_with_walls_eV": 4.314, "shifts_of_its_valence_and_conduction_edges_eV": [0.04, 0.03]}, "HSE06": {"gap_of_a_single_domain_eV": 5.441, "gap_of_the_cell_with_walls_eV": 5.428, "shifts_of_its_valence_and_conduction_edges_eV": [0.05, 0.04]}}, "structure_in_r²SCAN+rVV10": {"about": "The atoms within 5.5 Å of the plane where the domains were joined, in Å.", "cell": [[5.136, 0.0, 0.0], [0.0, 4.909, 0.0], [0.001, 0.0, 52.727]], "atoms": ["O 1.104 3.755 -5.358", "O 3.675 3.747 -5.171", "O 1.683 1.440 -4.668", "Zr -0.177 2.397 -4.119", "Zr 2.381 -0.226 -3.779", "O 1.100 3.348 -2.738", "O 3.680 3.338 -2.509", "O 1.550 0.807 -2.102", "O 4.196 0.765 -3.211", "Zr -0.149 -0.235 -1.465", "Zr 2.377 2.395 -1.157", "O 1.266 3.799 -0.113", "O 3.868 3.564 0.115", "O 1.324 1.374 0.484", "O 3.810 1.080 -0.483", "Zr 0.147 2.689 1.466", "Zr 2.757 0.059 1.158", "O 1.454 4.025 2.510", "O 4.034 4.015 2.739", "O 0.938 1.689 3.212", "O 3.583 1.647 2.103", "Zr 0.176 0.057 4.120", "Zr 2.753 2.680 3.780", "O 1.459 3.615 5.172", "O 4.031 3.607 5.359", "O 3.451 1.014 4.669"]}, "run_times": ["r²SCAN+rVV10 relaxation of the unit cell in our DFT code, with starts or steps proposed by the learned potential PET-MAD, and its Berry phases, 2 runs (12 atoms): 42 to 179 s each on 8 vCPUs (AMD EPYC, Intel Xeon).", "r²SCAN+rVV10 relaxations and elastic bands of a clean wall in our DFT code, with starts or steps proposed by the learned potential PET-MAD and a rough term for long-range fields (120 atoms): 2,897 s on 16 vCPUs (AMD EPYC).", "r²SCAN+rVV10 elastic band in our DFT code, repeated with more images, with starts or steps proposed by the learned potential PET-MAD (120 atoms): 3,295 s on 16 vCPUs (Intel Xeon).", "r²SCAN+rVV10 single points in our DFT code, with a search for lower electronic states (120 atoms): 989 s on 16 vCPUs (AMD EPYC).", "LDA relaxation of the unit cell in our DFT code, with starts or steps proposed by the learned potential PET-MAD, and its Berry phases, 2 runs (12 atoms): 42 to 48 s each on 8 vCPUs (AMD EPYC).", "LDA single points in our DFT code, with a search for lower electronic states (120 atoms): 357 s on 16 vCPUs (Intel Xeon).", "HSE06 relaxation of the unit cell in our DFT code, with starts or steps proposed by the learned potential PET-MAD, 2 runs (12 atoms): 51 to 54 s each on 8 vCPUs (AMD EPYC).", "HSE06 single points in our DFT code, with a search for lower electronic states (120 atoms): 86 s on one H100.", "r²SCAN relaxation of the unit cell in our DFT code, with starts or steps proposed by the learned potential PET-MAD, and its Berry phases, 2 runs (12 atoms): 49 to 162 s each on 8 vCPUs (AMD EPYC, Intel Xeon).", "r²SCAN relaxations and elastic bands of a clean wall in our DFT code, with starts or steps proposed by the learned potential PET-MAD and a rough term for long-range fields (120 atoms): 9,121 s on 16 vCPUs (Intel Xeon).", "r²SCAN elastic band in our DFT code, repeated with more images, with starts or steps proposed by the learned potential PET-MAD (120 atoms): 1,075 s on 16 vCPUs (AMD EPYC).", "r²SCAN single points in our DFT code, with a search for lower electronic states (120 atoms): 508 s on 16 vCPUs (AMD EPYC).", "PBEsol relaxation of the unit cell in our DFT code, with starts or steps proposed by the learned potential PET-MAD, and its Berry phases, 2 runs (12 atoms): 51 to 200 s each on 8 vCPUs (AMD EPYC, Intel Xeon).", "PBEsol relaxations and elastic bands of a clean wall in our DFT code, with starts or steps proposed by the learned potential PET-MAD and a rough term for long-range fields (120 atoms): 2,706 s on 16 vCPUs (Intel Xeon).", "PBEsol single points in our DFT code, with a search for lower electronic states (120 atoms): 174 s on 16 vCPUs (Intel Xeon 6975P-C)."]}